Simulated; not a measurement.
{"material": "amorphous Si₁₁Se₈₁Te₈", "family": "infrared chalcogenide glasses", "design": {"base": "Se", "second": "Te", "second_percent": 8, "third": "Si", "third_percent": 11, "fourth": null, "fourth_percent": 0}, "nominal_atomic_percent": {"Se": 81.0, "Si": 11.0, "Te": 8.0}, "method": "One cell of this glass, which learned potentials quenched from the melt and DFT then relaxed. One cell's values scatter about the glass's. The melts were cooled under a load, which was chosen to bring six trial glasses near their measured densities. So fast a quench leaves more disorder than a real glass has, and the composition may really crystallise or unmix. VASP then calculated the cells in r²SCAN+rVV10 at one k-point, without spin. A cell counts as relaxed if no force is over 0.15 eV/Å. A learned potential proposes how the ions follow a strain or a field, and directions in which it slides are pinned. That can leave one cell's modulus a fifth too high. The moduli are Voigt's averages, an upper bound. Neighbours are counted within 0.4 Å of the sum of their covalent radii but not across four-membered rings, and their means are over the atoms. The mean bond length averages each kind of bond's median. The formation energy is from the elements' crystals and molecules, whose runs had their own cutoff and k-meshes, with no correction. The electrons' responses are plain r²SCAN's. The spectrum is of independent electrons on a finer mesh, with the empty bands raised by HSE06's shift. Tauc's line is fitted where α is 100,000 to 400,000 per cm. The index is at 1550 nm, from that spectrum alone. The index leaves out the defects' absorption, below the Tauc gap or under 0.25 eV in r²SCAN. A nearly gapless cell's index can be a fifth from the others'.", "check_against_measurements": {"summary": "Against measurements on chalcogenide films and glasses, this method's mean error, and its root-mean-square error in a change, were: density 3% low and 4% (32 cases, and 1 with no value); Young's modulus 14% low and 20% (32 cases); index 7% high and 11% (18 cases); dielectric constant κ 4% high and 24% (8 cases, and 2 with no value); Tauc gap 22% low and 29% (27 cases). Over amorphous materials of all sorts, they were 1% high and 2% for 50 bond lengths, and 1% high and 13% for 53 coordination numbers. Between like materials the Tauc gap did no better than predicting no change. There were too few cases to judge dielectric constant κ. No formation energy or thermal conductivity was compared.", "properties": {"density": {"bar": "met", "least_change_taken_as_resolved": "10%"}, "Young's modulus": {"bar": "missed, with an error in a change of 20%, against a bar of 13% and 44% for predicting no change", "least_change_taken_as_resolved": "22%"}, "refractive index": {"bar": "missed, with an error in a change of 11%, against a bar of 3.5% and 22% for predicting no change", "least_change_taken_as_resolved": "13%"}, "mean bond length": {"bar": "missed, with an error in a change of 2.7% among films, against a bar of 2% and 22% for predicting no change", "least_change_taken_as_resolved": "4%"}, "mean coordination number": {"bar": "missed, with an error in a change of 13% (15% among films), against a bar of 10% and 69% for predicting no change", "least_change_taken_as_resolved": "17%"}}, "failed": {"Tauc gap, between like materials": "an error in a change of 29%, against a bar of 9% and 24% for predicting no change"}}, "atoms_in_the_cell": {"Se": 81, "Si": 11, "Te": 8}, "density_g_per_cm3": 4.145, "youngs_modulus_gpa": 12.333, "mean_coordination": 2.22, "mean_bond_length_angstrom": 2.364, "formation_energy_ev_per_atom": -0.072, "bulk_modulus_gpa": 10.179, "shear_modulus_gpa": 4.75, "failures": [], "structure_from_the_learned_potential": {"cubic_cell_side_angstrom": 14.626, "positions_angstrom": {"Se": [[0.637, 5.034, 11.495], [12.76, 3.733, 3.318], [4.773, 5.477, 10.412], [13.153, 6.03, 11.324], [0.525, 6.932, 1.109], [9.379, 5.952, 3.632], [13.716, 6.8, 6.902], [1.66, 7.978, 8.344], [3.94, 9.654, 10.705], [6.66, 12.065, 8.258], [5.588, 10.877, 1.258], [0.741, 10.182, 8.712], [10.518, 5.207, 7.849], [12.725, 13.626, 13.138], [3.853, 6.789, 2.862], [6.418, 12.416, 14.244], [7.134, 0.494, 2.253], [13.17, 3.595, 14.172], [11.593, 6.07, 5.962], [11.856, 11.661, 8.205], [8.813, 2.112, 8.583], [0.898, 1.084, 11.315], [7.178, 6.296, 2.897], [2.664, 3.836, 1.344], [13.027, 10.194, 14.171], [1.588, 12.296, 11.705], [3.634, 13.413, 9.32], [2.522, 0.719, 3.955], [7.215, 13.273, 10.258], [5.668, 5.875, 6.702], [1.234, 10.863, 4.336], [8.295, 8.387, 10.359], [9.544, 14.005, 6.629], [10.825, 9.072, 5.48], [8.77, 1.511, 12.249], [12.355, 1.997, 7.025], [13.181, 13.059, 6.637], [4.315, 12.28, 2.639], [5.047, 13.493, 11.283], [3.499, 6.628, 13.633], [1.259, 1.472, 7.338], [11.751, 10.131, 12.098], [6.667, 2.687, 12.256], [3.59, 1.939, 7.374], [13.963, 9.347, 4.024], [10.8, 7.536, 2.68], [14.623, 7.265, 4.79], [2.994, 8.171, 6.474], [1.889, 4.301, 5.011], [5.357, 1.278, 13.556], [2.598, 14.157, 0.24], [5.239, 8.14, 7.192], [3.941, 10.272, 13.007], [9.26, 2.921, 5.064], [5.609, 2.034, 1.124], [1.43, 4.269, 9.352], [0.408, 12.45, 2.877], [5.827, 12.858, 4.323], [5.151, 3.341, 4.178], [0.701, 8.675, 12.065], [6.602, 7.688, 14.207], [8.938, 4.949, 10.818], [6.375, 5.027, 8.767], [7.174, 5.694, 0.612], [5.612, 10.968, 5.673], [11.673, 11.2, 1.08], [9.959, 2.733, 1.475], [12.12, 13.587, 0.788], [11.571, 0.197, 3.778], [10.016, 5.312, 12.941], [7.062, 9.383, 4.493], [1.264, 14.336, 5.76], [11.59, 6.331, 0.737], [8.62, 8.993, 14.103], [9.058, 8.964, 7.004], [5.192, 13.858, 7.681], [1.556, 9.098, 1.033], [1.366, 12.192, 0.676], [3.328, 3.627, 10.548], [10.466, 11.241, 4.565], [11.867, 2.566, 10.863]], "Si": [[11.621, 0.02, 6.062], [3.277, 2.483, 5.183], [11.994, 4.338, 12.329], [2.408, 8.655, 13.575], [10.911, 2.382, 3.536], [3.422, 4.624, 3.375], [10.332, 3.045, 7.1], [2.628, 6.083, 1.035], [9.621, 2.806, 10.601], [11.777, 4.131, 1.309], [1.726, 10.232, 10.741]], "Te": [[10.301, 13.485, 9.073], [10.639, 12.419, 12.231], [8.386, 13.744, 0.556], [10.491, 8.926, 9.184], [7.792, 10.238, 12.053], [14.432, 13.591, 10.353], [8.52, 10.741, 2.985], [0.791, 1.06, 13.86]]}}, "structure_relaxed_by_dft": {"cubic_cell_side_angstrom": 14.574, "positions_angstrom": {"Se": [[0.659, 4.945, 11.489], [12.846, 3.718, 3.365], [4.787, 5.499, 10.464], [13.17, 6.003, 11.164], [0.553, 6.928, 1.034], [9.363, 5.871, 3.593], [13.678, 6.794, 6.788], [1.613, 7.865, 8.272], [3.926, 9.638, 10.596], [6.547, 11.935, 8.255], [5.365, 10.946, 1.177], [0.634, 10.011, 8.655], [10.545, 5.21, 7.829], [12.662, 13.532, 13.194], [3.819, 6.793, 2.882], [6.285, 12.496, 14.177], [7.184, 0.632, 2.285], [13.314, 3.742, 14.141], [11.505, 6.14, 5.902], [11.841, 11.555, 8.276], [8.82, 2.112, 8.6], [0.968, 1.015, 11.287], [7.151, 6.186, 2.898], [2.664, 3.83, 1.344], [13.05, 10.064, 13.983], [1.444, 12.174, 11.69], [3.497, 13.32, 9.211], [2.541, 0.714, 3.987], [6.981, 13.039, 10.361], [5.63, 5.938, 6.777], [1.177, 10.877, 4.335], [8.069, 8.512, 10.151], [9.496, 13.872, 6.619], [10.666, 9.164, 5.334], [8.774, 1.546, 12.254], [12.332, 1.918, 7.088], [13.126, 12.934, 6.644], [4.302, 12.427, 2.651], [4.796, 13.43, 11.229], [3.601, 6.641, 13.6], [1.155, 1.465, 7.298], [11.771, 10.094, 11.87], [6.723, 2.794, 12.265], [3.476, 1.931, 7.417], [13.902, 9.336, 3.975], [10.717, 7.542, 2.667], [0.035, 7.23, 4.68], [2.998, 8.223, 6.438], [1.849, 4.305, 5.023], [5.367, 1.361, 13.515], [2.571, 14.106, 0.232], [5.209, 8.213, 7.246], [3.907, 10.316, 12.886], [9.319, 2.895, 5.059], [5.57, 2.094, 1.139], [1.524, 4.176, 9.375], [0.359, 12.448, 2.852], [5.97, 12.864, 4.24], [5.125, 3.342, 4.225], [0.744, 8.543, 11.997], [6.696, 7.673, 14.178], [9.035, 4.998, 10.822], [6.399, 5.097, 8.823], [7.127, 5.623, 0.589], [5.575, 11.029, 5.613], [11.7, 10.89, 1.045], [10.097, 2.687, 1.469], [11.962, 13.341, 0.87], [11.65, 0.163, 3.809], [10.082, 5.328, 12.976], [6.852, 9.303, 4.367], [1.161, 14.287, 5.706], [11.656, 6.34, 0.802], [8.795, 8.831, 13.945], [8.942, 9.034, 6.926], [5.127, 13.751, 7.642], [1.578, 9.094, 1.022], [1.329, 12.141, 0.654], [3.435, 3.579, 10.578], [10.198, 11.238, 4.312], [11.896, 2.531, 10.908]], "Si": [[11.575, 14.538, 6.1], [3.233, 2.494, 5.229], [12.048, 4.366, 12.301], [2.451, 8.64, 13.51], [11.002, 2.346, 3.556], [3.401, 4.619, 3.389], [10.342, 3.03, 7.118], [2.659, 6.075, 1.019], [9.654, 2.828, 10.606], [11.876, 4.134, 1.347], [1.692, 10.152, 10.662]], "Te": [[10.184, 13.319, 9.08], [10.588, 12.334, 12.203], [8.303, 13.718, 0.607], [10.381, 8.947, 9.108], [7.827, 10.213, 12.022], [14.265, 13.555, 10.386], [8.28, 10.515, 2.751], [0.771, 1.056, 13.821]]}}, "run_times": ["melt and quench on a learned NEP in LAMMPS, and an anneal on PET-MAD-S 1.6, 6 runs (100 atoms): 1,040 to 2,005 s each on 4 vCPUs (AMD EPYC).", "r²SCAN+rVV10 relaxation in VASP, 6 runs (100 atoms): 556 to 3,634 s each on 16 vCPUs (AMD EPYC).", "r²SCAN response to a field in VASP, 4 runs (100 atoms): 1,322 to 3,243 s each on 16 vCPUs (AMD EPYC, Intel Xeon).", "r²SCAN+rVV10 force constants in VASP, 4 runs (100 atoms): 543 to 1,061 s each on 16 vCPUs (AMD EPYC).", "r²SCAN+rVV10 elastic constants in VASP, 6 runs (100 atoms): 719 to 1,521 s each on 16 vCPUs (AMD EPYC).", "HSE06 levels in VASP, 4 runs (100 atoms): 163 to 266 s each on 16 vCPUs (AMD EPYC).", "r²SCAN optical spectrum in VASP, 4 runs (100 atoms): 504 to 692 s each on 16 vCPUs (AMD EPYC, Intel Xeon)."]}